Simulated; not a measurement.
{"formula": "K2ScPuTe4", "space_group": "P2/m", "property": "magnetic ground state among collinear orders", "method": {"name": "r²SCAN+rVV10", "program": "dft", "known_error": "On compounds of Ce, Yb and the actinides in our tests, it told rightly whether a magnet has a net moment or is an antiferromagnet in 29 of 41, and gave moments to 30 of 43 that have no magnetic order."}, "notes": ["The moments are spins alone, and a site's is that within a sphere whose radius is about 0.4 of its atom's shortest bond.", "The values with spin–orbit coupling rest on a further run, with no atom moved and the spins started along c. All the others leave it out. A small change in an actinide's spin doesn't show that the coupling matters little.", "A partly filled 5f shell has several states in r²SCAN, and a calculation can end in one that is up to 0.1 eV per atom above the lowest, with another gap and another ranking of the magnetic orders.", "The moments on plutonium are the spins alone, without the orbital moment, which opposes the spin and is usually as large or larger. The real moments on plutonium, and their order, may be quite different, or they may vanish. With five 5f electrons plutonium's real moment is about 1 μB at most, and with six it is zero, so a larger spin here doesn't mean a larger real moment.", "With moments on an open 5f shell, the gap in r²SCAN+rVV10 was typically one to two thirds of HSE06's in our tests, both without spin–orbit coupling, which may narrow them."], "caution": "Some of these results are doubtful; see the notes after them.", "values": {"magnetic_order": "antiferromagnetic", "kind_of_order_is_decided_in_this_method": true, "net_moment_μB_per_formula_unit": 0.0, "site_moments_μB": {"Pu": [4.95, -4.95]}, "with_spin_orbit": {"sizes_of_spin_moments_μB": {"Pu": 4.77}}, "without_it_on_the_same_k_points": {"sizes_of_spin_moments_μB": {"Pu": 4.95}}}, "structure": {"cell": {"a": 7.733, "b": 4.414, "c": 8.44, "beta": 107.48}, "sites": [["K", "1a", 0, 0, 0], ["K", "1e", 0.5, 0.5, 0], ["Sc", "1f", 0, 0.5, 0.5], ["Pu", "1g", 0.5, 0, 0.5], ["Te", "2m", 0.2201, 0, 0.7033], ["Te", "2n", 0.2471, 0.5, 0.2897]], "relaxed_in": "r²SCAN+rVV10", "starting_structure": "a calculated one from the Alexandria database"}, "ground_state": {"method": "r²SCAN+rVV10", "program": "dft", "energy_above_hull_meV_per_atom": 12}, "notes_on_the_results": {"notes": ["By their coarse meshes of k-points, the list's energies can be several meV off.", "Spins are opposed in all of the Pu–Pu pairs at 4.41 Å. The spins form alternating (010) layers, 4.4 Å apart.", "This is the lowest state found from 11 collinear starts. The list's distances and energies, per Pu, are from rougher runs with fewer k-points, on the structure relaxed from parallel spins. With the two compared states relaxed and with the full k-points, this state lies 11.6 meV per Pu below parallel spins. The list leaves out further states, from −7.3 up."]}}